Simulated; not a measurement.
{"formula": "K2BaCr2O8", "space_group": "R-3m", "property": "effective masses", "method": {"name": "r²SCAN without spin–orbit coupling or phonons, as the bare bands' conductivity masses, averaged over each edge's carriers at 300 K", "program": "The DFT code and BoltzTraP2 26.3.1"}, "notes": ["A carrier's mass is the harmonic mean over directions.", "The distance to the next band is the least at one k-point, among the states within 0.1 eV of the edge.", "Values are capped at 50 mₑ. A heavier mass is only rough, and the interpolation's noise can make it far too light.", "Coordinates of k are in the reciprocal axes of the conventional cell.", "The remaining notes are on the crystal's structure and ground state.", "In a chromate or an alkali metal's vanadate, the gap in r²SCAN can be too wide, as four were by 15 to 23% in our tests."], "caution": "Some of these results are doubtful; see the notes after them.", "structure": {"cell": {"a": 5.698, "c": 21.536}, "sites": [["K", "6c", 0, 0, 0.2011], ["Ba", "3a", 0, 0, 0], ["Cr", "6c", 0, 0, 0.4062], ["O", "6c", 0, 0, 0.33], ["O", "18h", 0.157, 0.843, 0.5688]], "relaxed_in": "r²SCAN", "starting_structure": "a calculated one from the Materials Cloud three-dimensional crystals database, as copied in the data set Massive Atomic Diversity"}, "values": {"electron_mass_mₑ": 4.7, "electron_masses_by_direction_mₑ": {"in the ab plane": 4.9, "along c": 4.3}, "electron_density_of_states_mass_mₑ": 7.9, "effective_density_of_conduction_states_at_300_K_per_cm3": 5.5e+20, "conduction_bottom_at": "zone-boundary point k = (0.5, 0, 0.5)", "distance_to_the_next_conduction_band_eV": 0.11, "hole_mass_mₑ": 3.6, "hole_masses_by_direction_mₑ": {"in the ab plane": 2.4, "along c": "over 50"}, "hole_density_of_states_mass_mₑ": 4.9, "effective_density_of_valence_states_at_300_K_per_cm3": 2.7e+20, "valence_top_at": "Γ", "distance_to_the_next_valence_band_eV": 0.06}, "ground_state": {"method": "r²SCAN", "program": "dft", "energy_above_hull_meV_per_atom": 0, "magnetic_order": "none"}, "notes_on_the_results": {"notes": ["Holes, whose edge lies at Γ: 2.41 mₑ in the ab plane and 79 along c, with a harmonic mean of 3.57. Their density-of-states mass, with all bands and valleys, is 4.92 mₑ. At the edge's own wavevector, the next band lies 0.11 eV lower. Among the states within 0.1 eV of the edge, that vertical distance falls to about 0.06 eV."], "on_the_method": {"known_error": "We have no test on bands as narrow as its electrons' and holes', whose masses depend strongly on the functional, and whose real carriers often hop as small polarons."}}, "run_times": {"this_property": ["r²SCAN single point with band energies, 2 runs (13 atoms, 4×4×4 k-mesh): 10 s (bands at 55 k-points) and 14 s (bands at 40 k-points) on 4 vCPUs (AMD EPYC).", "r²SCAN single point with band energies, 3 runs (13 atoms, 4×4×4 k-mesh): from 7 s (bands at 263 k-points) to 15 s (bands at 320 k-points) on 16 vCPUs (AMD EPYC), summing to 32 s.", "BoltzTraP2, band interpolation and Boltzmann transport (13 atoms, 10 bands, 318 irreducible k-points): 7 s on 4 vCPUs (Intel Xeon).", "Together these used 11 vCPU-minutes."]}}